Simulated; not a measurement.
{"formula": "Sr2MgBi2", "space_group": "Cmc2_1", "property": "refractive index and optical absorption", "method": {"name": "r²SCAN+rVV10 by independent particles, moved to HSE06's gap, without excitons, local fields, phonons or spin–orbit coupling", "program": "dft", "known_error": "In our test on PbTe, whose gap spin–orbit coupling nearly closes, this method falsely made it a solar cell of 28% efficiency."}, "notes": ["If p, d or f levels of Bi form a band edge, spin–orbit coupling mixes them, which can shrink the spread between polarisations.", "The onsets share the error of HSE06's gap. In our tests on 56 compounds of Tl, Pb or Bi, HSE06 without spin–orbit coupling missed the measured gap by 0.5 eV on average, and was usually too wide.", "The remaining notes are on the crystal's structure and ground state.", "The ground state's two gaps alone don't show whether spin–orbit coupling has inverted the bands.", "Without spin–orbit coupling, the gap in r²SCAN+rVV10 of a compound of Pb, Bi or Po can be far wider than the real one, as it is in PbTe and Bi₂Te₃.", "With spin–orbit coupling a gap in r²SCAN+rVV10 is usually too narrow, unless the bands are inverted, so it needn't be nearer the real one than the gap without."], "caution": "Some of these results are doubtful; see the notes after them.", "structure": {"cell": {"a": 4.862, "b": 18.159, "c": 7.985}, "sites": [["Sr", "4a", 0, 0.0268, 0], ["Sr", "4a", 0, 0.2021, 0.3256], ["Mg", "4a", 0, 0.4047, 0.158], ["Bi", "4a", 0, 0.1725, 0.7499], ["Bi", "4a", 0, 0.4345, 0.7861]], "relaxed_in": "r²SCAN+rVV10", "starting_structure": "a calculated one from the Open Quantum Materials Database"}, "values": {"refractive_index_at_long_wavelengths": 3.23, "electronic_permittivity": 10.4, "refractive_index_at_589_nm": 4.16, "refractive_index_at_589_nm_by_polarisation": {"along a": 4.33, "along b": 4.15, "along c": 4.0}, "birefringence_at_long_wavelengths": 0.033, "birefringence_at_589_nm": 0.334, "abbe_number": null, "onset_of_direct_absorption_at_1_per_μm_eV": 1.13, "onset_above_band_gap_eV": 0.12, "onset_of_direct_absorption_at_10_per_μm_eV": 1.98, "direct_absorption_at_589_nm_per_μm": 13, "efficiency_of_an_ideal_solar_cell_0.5_μm_thick_by_direct_absorption_percent": 28.2}, "ground_state": {"method": "r²SCAN+rVV10", "program": "dft", "energy_above_hull_meV_per_atom": 0, "magnetic_order": "none"}, "notes_on_the_results": {"notes": ["Spin–orbit coupling takes much of HSE06's gap, so this spectrum, which lacks it, may be far from the real one.", "Every transition is moved up by 0.02 eV, which makes the least direct gap 1.02 eV, as in HSE06. That is also its band gap.", "The transition across r²SCAN+rVV10's least direct gap, at Γ, is allowed: its Kane energy 2|p|²/m is 3.73 eV, as a mean over polarisations (0.00 along a, 0.00 along b and 11 along c). Another strong transition lies only 0.07 eV higher, and isn't counted.", "Some polarisation reaches 1 per μm at 1.06 eV, and at 1.30 eV all of them do, a spread of 0.24 eV. By axis, it is first reached at 1.30 eV along a, 1.11 eV along b and 1.06 eV along c.", "Up to 8 eV, the mean ε₂, smoothed, has a peak of 18 at 3.2 eV.", "Light of 589 nm lies above the direct gap, so the index there is the real part of a complex one, which we haven't tested and which can change fast with the wavelength. The mean index rises by 0.5147 from 656 to 486 nm, for an Abbe number of 6.2, which doesn't count, since the crystal absorbs at or near those wavelengths.", "Sunlight (AM1.5G) offers 47.6 mA/cm² above the band gap of 1.01 eV, of which a film 500 nm thick on a mirror, with no reflection at its front, absorbs 42.6. With only the radiative loss of a perfect absorber with that gap, a film's efficiency would be 28.2%.", "Spin–orbit coupling, which is left out, narrows the least direct gap by 0.54 eV, and may move the onsets by as much. A solar cell's efficiency could be far from this one.", "Spin–orbit coupling may invert these bands, which would make this spectrum's edge false."]}, "run_times": {"this_property": ["HSE06 single point with band energies (10 atoms, 48 k-points, bands at 3 k-points): 62 s on 16 vCPUs (AMD EPYC).", "r²SCAN+rVV10 single point with independent-particle optics, 2 runs (10 atoms, 120 k-points): 68 s (1 k-point for the optics, 38 empty bands) and 16 min (81 empty bands) on 4 vCPUs (AMD EPYC).", "Together these used 85 vCPU-minutes."]}}